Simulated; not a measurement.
{"formula": "La7Pt16", "space_group": "I-42m", "property": "relaxed structure and formation energy", "method": {"name": "r²SCAN", "program": "our DFT code", "known_error": "On alloys and other crystals with few anions or none in our tests, it missed measured formation enthalpies by 0.05 eV per atom and volumes by 1.5% on average. Its competing phases and elements may have used any of our builds. Put on one zero, their energies agreed within 0.13 meV per atom in nine of ten, but about one magnetic run in fifty ended in another state."}, "notes": ["A learned potential took the relaxation's first steps, and DFT finished it. No distortion of lower symmetry was looked for, except any that an order of spins or orbitals brings, so the crystal may be unstable against one.", "The values with spin–orbit coupling rest on a further run, with no atom moved. All the others leave it out. In our tests on six compounds, our DFT code and VASP differed by 0.01 eV per atom on average in the coupling's effect on the formation energy.", "The hull is built from a list of measured and predicted phases of these elements, in the same method. Most of those were relaxed by a learned potential and then loosely by DFT, which in a few left the potential's cell as it was.", "In our tests the cohesive energies of 22 transition metals missed by 0.4 eV per atom on average, and a compound carries its elements' errors in proportion.", "The states at the Fermi level are averaged over about 0.1 eV.", "A label such as La1 counts that element's sites, in the structure's order.", "The formation energy is relative to double hcp La and fcc Pt.", "Our list of phases has no other structure of this formula, so none was compared."], "structure": {"cell": {"a": 7.813, "c": 15.566}, "sites": [["La", "2a", 0, 0, 0], ["La", "4d", 0, 0.5, 0.25], ["La", "8i", 0.2077, 0.2077, 0.3936], ["Pt", "8i", 0.1207, 0.1207, 0.1862], ["Pt", "8i", 0.133, 0.133, 0.6944], ["Pt", "16j", 0.1193, 0.3699, 0.0649]], "relaxed_in": "r²SCAN", "before_relaxation": {"source": "a guess, made by putting other elements into another crystal's structure, and relaxing or resizing it with learned potentials", "space_group": "I-42m", "cell": {"a": 7.853, "c": 15.542}, "sites": [["La", "2a", 0, 0, 0], ["La", "4d", 0, 0.5, 0.25], ["La", "8i", 0.1999, 0.1999, 0.3975], ["Pt", "8i", 0.121, 0.121, 0.1884], ["Pt", "8i", 0.1342, 0.1342, 0.6939], ["Pt", "16j", 0.1163, 0.3687, 0.0658]]}}, "values": {"formation_energy_eV_per_atom": -1.148, "energy_above_hull_meV_per_atom": 0, "cohesive_energy_eV_per_atom": 6.3, "band_gap_eV": 0.0, "states_at_fermi_level_per_eV_per_atom": 0.62, "unenhanced_sommerfeld_coefficient_mJ_per_K2_per_mol_of_atoms": 1.47, "density_g_per_cm3": 14.31, "volume_Å3_per_atom": 20.66, "magnetic_order": "none", "formation_energy_with_spin_orbit_eV_per_atom": -1.118, "band_gap_with_spin_orbit_eV": 0.0, "states_at_fermi_level_with_spin_orbit_per_eV_per_atom": 0.6, "dimensions_of_bonding": 3, "is_polar": false, "nearest_neighbours_Å": {"Pt–Pt": 2.67, "La–Pt": 3.03}, "neighbours": {"La1": "12 Pt (4 at 3.19 and 8 at 3.20 Å) and 4 La at 3.63 Å", "La2": "12 Pt (4 at 3.17, 4 at 3.19 and 4 at 3.26 Å) and 4 La at 3.58 Å", "La3": "12 Pt at 3.03 to 3.71 Å and 3 La (2 at 3.58 and 1 at 3.63 Å)", "Pt1": "6 Pt (1 at 2.67, 2 at 2.71 and 3 at 2.72 Å) and 6 La at 3.19 to 3.71 Å [icosahedron]", "Pt2": "6 Pt (3 at 2.72, 2 at 2.79 and 1 at 2.94 Å) and 5 La (2 at 3.05, 2 at 3.17 and 1 at 3.57 Å)", "Pt3": "6 Pt at 2.71 to 2.87 Å and 5 La at 3.03 to 3.34 Å"}, "lowest_mixture_of_other_formulas": [{"formula": "LaPt2", "space_group": "Fd-3m", "share_of_atoms": 0.652, "formation_energy_eV_per_atom": -1.157, "structure_is_from": "the Materials Project"}, {"formula": "LaPt3", "space_group": "R-3m", "share_of_atoms": 0.348, "formation_energy_eV_per_atom": -1.018, "structure_is_by_analogy": true}], "energy_above_that_mixture_meV_per_atom": -39}, "notes_on_the_results": {"notes": ["No lower state came from starting with parallel spins."]}, "run_times": {"relaxation_and_ground_state": ["The learned potential PET-MAD, first guess at the structure, which DFT may not use (23 atoms): 15 s on 4 vCPUs (AMD EPYC).", "Our DFT code, r²SCAN single point, 2 runs (23 atoms): 43 s (16 k-points, spin-polarised) and 69 s (75 k-points, light settings) on 4 vCPUs (Intel Xeon).", "Our DFT code, r²SCAN single point, 3 runs (23 atoms): from 30 s (75 k-points, spin-polarised, light settings) to 49 s (200 k-points) on 16 vCPUs (Intel Xeon), summing to 1.9 min.", "Our DFT code, r²SCAN relaxation (23 atoms, 75 k-points, 6 steps): 17 s on 16 vCPUs (AMD EPYC).", "Our DFT code, r²SCAN single point with band energies (23 atoms, 5×5×5 k-mesh, bands at 61 k-points): 88 s on 16 vCPUs (Intel Xeon).", "Our DFT code, r²SCAN single point with density of states (23 atoms, 75 k-points, 600-point k-mesh for the density of states): 52 s on 16 vCPUs (Intel Xeon).", "Our DFT code, r²SCAN+SOC single point with density of states (23 atoms, 75 k-points, 600-point k-mesh for the density of states): 95 s on 16 vCPUs (AMD EPYC).", "Together these used 1.8 vCPU-hours."]}}